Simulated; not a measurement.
{"formula": "La2Pd3PtAs4", "space_group": "P-4m2", "property": "orbital make-up of the electronic states", "method": {"name": "r²SCAN, with Löwdin's projections of the states", "program": "our DFT code", "known_error": "In our tests on 61 crystals, our DFT code and VASP agreed within 0.05 eV on a centre and 1 point on a share nine times in ten, but another choice of orbitals often changes a share by 10 to 60% of itself, and typically moves a centre by 0.1 eV, or by 0.3 for an early metal's d and 0.7 for a metal's p."}, "notes": ["Our DFT code projects the states on free atoms' orbitals, made orthogonal by Löwdin's method, and our own script averages over energy, so counts and shares are approximate.", "A shell's centre is the mean energy of the middle 80% of its filled states, over all its element's atoms, and its marks are the means around their 10% and 90% points. Its count includes its share of the bonds, so a formally empty shell has one too.", "Energies are from the Fermi level, and states are counted down to −12 eV, or −17 for La 5d, As 4s and As 4p. A shell may have gaps between its marks, so its centre is a mean and needn't be a level. Weight in a distant band can pull a mark far out, and the centre too.", "Densities of states are of both spins, and are converged to about 5%, except beside narrow peaks and in dips. Those at the Fermi level are averaged over about 0.1 eV, so beside a steep edge they take in its tail.", "The rest of the states lies in shells that aren't named, such as most elements' outer s, or in no orbital, as between the atoms. Most metals' empty p shells aren't projected on, so their neighbours' counts and shares take in part of that weight.", "The d shell of La is wide enough to take in part of the neighbours' states, so its weight in the filled states and at the Fermi level can be too high.", "The f shell of La is empty in the free atom, so its count is mixed in from other states, and its weight in the filled states and at the Fermi level depends much on the projection.", "These states are calculated without spin–orbit coupling, which would split Pt 5d."], "values": {"filled_shells": {"La 5d": {"electrons_per_atom": 2.1, "centre_eV": -2.89, "lower_mark_eV": null, "upper_mark_eV": -0.5}, "La 4f": {"electrons_per_atom": 0.2, "centre_eV": -2.02, "lower_mark_eV": -5.2, "upper_mark_eV": -0.3}, "Pd 4d": {"electrons_per_atom": 9.2, "centre_eV": -3.75, "lower_mark_eV": -5.6, "upper_mark_eV": -1.8}, "Pt 5d": {"electrons_per_atom": 9.0, "centre_eV": -3.5, "lower_mark_eV": -5.4, "upper_mark_eV": -1.3}, "As 4s": {"electrons_per_atom": 1.6, "centre_eV": -11.6, "lower_mark_eV": -12.6, "upper_mark_eV": -5.1}, "As 4p": {"electrons_per_atom": 3.5, "centre_eV": -4.01, "lower_mark_eV": -6.2, "upper_mark_eV": -0.9}}, "states_at_the_fermi_level_per_eV_per_atom": 0.32, "mean_states_per_eV_per_atom_in_ranges_from_the_fermi_level": {"−1.5 to 0 eV": 0.54, "−0.3 to 0 eV": 0.35, "0 to 0.3 eV": 0.36, "0 to 1.5 eV": 0.37}, "shares_at_the_fermi_level_percent": {"As 4p": 36, "Pd 4d": 21, "La 5d": 20, "Pt 5d": 10, "La 4f": 5, "As 4s": 3, "the rest": 5}, "states_at_the_fermi_level_per_eV_per_atom_of_its_element": {"La 5d": 0.32, "La 4f": 0.085, "Pd 4d": 0.22, "Pt 5d": 0.33, "As 4s": 0.025, "As 4p": 0.29}}, "structure": {"cell": {"a": 4.487, "c": 9.795}, "sites": [["La", "2g", 0, 0.5, 0.25], ["Pd", "1a", 0, 0, 0], ["Pd", "2g", 0, 0.5, 0.6168], ["Pt", "1b", 0.5, 0.5, 0], ["As", "1c", 0.5, 0.5, 0.5], ["As", "1d", 0, 0, 0.5], ["As", "2g", 0, 0.5, 0.8702]], "relaxed_in": "r²SCAN", "starting_structure": "a calculated one from the Alexandria database"}, "ground_state": {"method": "r²SCAN", "program": "our DFT code", "energy_above_hull_meV_per_atom": 51, "magnetic_order": "none"}, "notes_on_the_results": {"notes": ["Part of La 5d lies far down, among the s bands, which pull its lower mark down to −8.8 eV, so that isn't given as a value.", "Within 1.5 eV of the Fermi level the density of states, per eV and atom and averaged over about 0.1 eV, is highest (0.72) at −0.75 eV. Within 1.5 eV of the Fermi level it is lowest (0.25) at +1.05 eV."]}, "run_times": {"this_property": ["Our DFT code, r²SCAN single point with density of states (10 atoms, 256 k-points, 1,575-point k-mesh for the density of states): 37 s on 16 vCPUs (AMD EPYC)."]}}